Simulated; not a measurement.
{"material": "amorphous Dy₀.₉Si₀.₁O₁.₃₃N₀.₁₅ on 4H-SiC", "family": "amorphous insulators on GaN and silicon carbide", "design": {"channel": "4H-SiC", "host": "Dy", "guest": "Si", "share": 0.1, "nitrogen": 0.1}, "what": "one periodic stack of amorphous Dy₀.₉Si₀.₁O₁.₃₃N₀.₁₅ and 4H-SiC(0001), with two interfaces", "formula": "Dy35C120H24N7O62Si124", "method": "Quenched from the melt with the learned potential PET-MAD, and partly relaxed in r²SCAN (our DFT code) with the channel's inner planes held. The barriers use this stack's line-up, HSE06 edges for the channel, and dielectric-dependent PBE0 edges for the vibrating glass. The channel is two mirrored halves, whose backs are capped with hydrogen and face each other across a gap.", "check_against_measurements": {"summary": "Barriers for holes were compared with 18 photoemission values from three groups, mostly of simple oxides on GaN. A change of insulator within one group's values was 0.63 eV off, against 1.03 eV for predicting no change, but among the metal oxides alone it was hardly better than predicting no change. Barriers for electrons failed the same check (1.6 eV off, no better than no change), and oxynitrides, the interface's own dipole and the other properties are unchecked.", "properties": {"barrier for holes": {"bar": "missed, with an error in a change of 0.63 eV, where 0.5 was allowed and predicting no change gives 1.03", "least_change_taken_as_resolved": "0.65 eV"}}, "failed": {"barrier for electrons": "an error in a change of 1.63 eV, against a bar of 0.50 and 1.60 for predicting no change"}}, "known_limit": "Against 12 measured cases on GaN and SiC, ten of this method's conduction edges were within about 0.8 eV, as often high as low. MgO's was about 3 eV too low, and that of an oxide of Al and Ti 1.5 eV too high. So a change in the barrier for electrons between insulators was no better than predicting none. Where our DFT code holds a lanthanide's 4f shell in the core, it uses pslibrary's PAW files with an added f projector. That projector was set by agreement with VASP, so a repeat in VASP isn't wholly independent.", "caveats": ["The learned potential treated Dy as Y. DFT has Dy with its 4f shell in the core, so the edges leave out any 4f levels.", "By our own rule, a cell is partly crystallised if its cations' strongest Bragg peak is over half a perfect crystal's. Glassy ones have 0.15 to 0.4 of it, and some lie between.", "The hybrid's gaps of these glasses can miss those of real films by about 2 eV either way. Silica's is 9.9 eV against a measured 8.9 (Afanas'ev and Stesmans, 2000), and MgO's barriers on GaN are 2.3 eV for holes and 0.1 for electrons, against a measured 1.2 and 2.8 (Supardan and colleagues, 2019)."], "quench_ps": 13.8, "partly_crystallised": false, "strongest_bragg_peak_of_the_cations": 0.31, "barriers_ev": {"electrons": 0.289, "holes": 1.311}, "r2scan_gap_at_one_k_point_ev": 1.44, "largest_force_left_ev_angstrom": 0.052, "structure_from_learned_potential": {"lattice_angstrom": [[9.228, 5.328, 0.0], [-9.228, 5.328, 0.0], [0.0, 0.0, 45.62]], "sites_fractional": [["Si", 0.9993, 0.4998, 0.6015], ["Si", 0.1728, 0.8326, 0.5976], ["Si", 0.0026, 0.0013, 0.5999], ["Si", 0.1692, 0.3373, 0.601], ["Si", 0.3399, 0.6673, 0.601], ["Si", 0.3327, 0.1673, 0.6021], ["Si", 0.5004, 0.499, 0.602], ["Si", 0.6721, 0.8377, 0.6017], ["Si", 0.4976, 0.9963, 0.5999], ["Si", 0.6659, 0.3319, 0.6018], ["Si", 0.8368, 0.6667, 0.6019], ["Si", 0.8421, 0.1685, 0.6013], ["C", 0.1691, 0.6636, 0.5867], ["C", 0.3362, 0.0029, 0.5863], ["C", 0.1686, 0.1693, 0.5873], ["C", 0.3365, 0.5011, 0.5872], ["C", 0.5035, 0.8345, 0.5868], ["C", 0.5006, 0.3327, 0.5878], ["C", 0.6692, 0.6676, 0.5884], ["C", 0.8368, 0.0016, 0.5867], ["C", 0.6686, 0.1646, 0.5889], ["C", 0.8327, 0.4986, 0.5876], ["C", 0.0035, 0.8333, 0.5871], ["C", 0.0023, 0.3359, 0.587], ["Si", 0.1668, 0.6653, 0.5453], ["Si", 0.3341, 0.0011, 0.5451], ["Si", 0.1672, 0.1675, 0.5458], ["Si", 0.3339, 0.5003, 0.5457], ["Si", 0.5006, 0.8335, 0.5455], ["Si", 0.5, 0.3335, 0.5461], ["Si", 0.6669, 0.6666, 0.5463], ["Si", 0.8337, 0.0003, 0.5455], ["Si", 0.667, 0.1662, 0.5461], ["Si", 0.8328, 0.4997, 0.5459], ["Si", 0.0001, 0.8331, 0.5454], ["Si", 0.0003, 0.3338, 0.5456], ["C", 0.1667, 0.5, 0.5318], ["C", 0.3333, 0.8333, 0.5318], ["C", 0.1667, 1.0, 0.5318], ["C", 0.3333, 0.3333, 0.5318], ["C", 0.5, 0.6667, 0.5318], ["C", 0.5, 0.1667, 0.5318], ["C", 0.6667, 0.5, 0.5318], ["C", 0.8333, 0.8333, 0.5318], ["C", 0.6667, 1.0, 0.5318], ["C", 0.8333, 0.3333, 0.5318], ["C", 0.0, 0.6667, 0.5318], ["C", 0.0, 0.1667, 0.5318], ["Si", 0.1667, 0.5, 0.4903], ["Si", 0.3333, 0.8333, 0.4903], ["Si", 0.1667, 1.0, 0.4903], ["Si", 0.3333, 0.3333, 0.4903], ["Si", 0.5, 0.6667, 0.4903], ["Si", 0.5, 0.1667, 0.4903], ["Si", 0.6667, 0.5, 0.4903], ["Si", 0.8333, 0.8333, 0.4903], ["Si", 0.6667, 1.0, 0.4903], ["Si", 0.8333, 0.3333, 0.4903], ["Si", 0.0, 0.6667, 0.4903], ["Si", 0.0, 0.1667, 0.4903], ["C", 0.1667, 0.6667, 0.4765], ["C", 0.3333, 0.0, 0.4765], ["C", 0.1667, 0.1667, 0.4765], ["C", 0.3333, 0.5, 0.4765], ["C", 0.5, 0.8333, 0.4765], ["C", 0.5, 0.3333, 0.4765], ["C", 0.6667, 0.6667, 0.4765], ["C", 0.8333, 0.0, 0.4765], ["C", 0.6667, 0.1667, 0.4765], ["C", 0.8333, 0.5, 0.4765], ["C", 0.0, 0.8333, 0.4765], ["C", 0.0, 0.3333, 0.4765], ["Si", 0.1667, 0.6667, 0.4351], ["Si", 0.3333, 0.0, 0.4351], ["Si", 0.1667, 0.1667, 0.4351], ["Si", 0.3333, 0.5, 0.4351], ["Si", 0.5, 0.8333, 0.4351], ["Si", 0.5, 0.3333, 0.4351], ["Si", 0.6667, 0.6667, 0.4351], ["Si", 0.8333, 0.0, 0.4351], ["Si", 0.6667, 0.1667, 0.4351], ["Si", 0.8333, 0.5, 0.4351], ["Si", 0.0, 0.8333, 0.4351], ["Si", 0.0, 0.3333, 0.4351], ["C", 1.0, 0.5, 0.4215], ["C", 0.1667, 0.8333, 0.4215], ["C", 0.0, 0.0, 0.4215], ["C", 0.1667, 0.3333, 0.4215], ["C", 0.3333, 0.6667, 0.4215], ["C", 0.3333, 0.1667, 0.4215], ["C", 0.5, 0.5, 0.4215], ["C", 0.6667, 0.8333, 0.4215], ["C", 0.5, 1.0, 0.4215], ["C", 0.6667, 0.3333, 0.4215], ["C", 0.8333, 0.6667, 0.4215], ["C", 0.8333, 0.1667, 0.4215], ["Si", 1.0, 0.5, 0.3799], ["Si", 0.1667, 0.8333, 0.3799], ["Si", 0.0, 0.0, 0.3799], ["Si", 0.1667, 0.3333, 0.3799], ["Si", 0.3333, 0.6667, 0.3799], ["Si", 0.3333, 0.1667, 0.3799], ["Si", 0.5, 0.5, 0.3799], ["Si", 0.6667, 0.8333, 0.3799], ["Si", 0.5, 1.0, 0.3799], ["Si", 0.6667, 0.3333, 0.3799], ["Si", 0.8333, 0.6667, 0.3799], ["Si", 0.8333, 0.1667, 0.3799], ["C", 0.1667, 0.6667, 0.3661], ["C", 0.3333, 0.0, 0.3661], ["C", 0.1667, 0.1667, 0.3661], ["C", 0.3333, 0.5, 0.3661], ["C", 0.5, 0.8333, 0.3661], ["C", 0.5, 0.3333, 0.3661], ["C", 0.6667, 0.6667, 0.3661], ["C", 0.8333, 0.0, 0.3661], ["C", 0.6667, 0.1667, 0.3661], ["C", 0.8333, 0.5, 0.3661], ["C", 0.0, 0.8333, 0.3661], ["C", 0.0, 0.3333, 0.3661], ["H", 0.1667, 0.6667, 0.3427], ["H", 0.3333, 0.0, 0.3427], ["H", 0.1667, 0.1667, 0.3427], ["H", 0.3333, 0.5, 0.3427], ["H", 0.5, 0.8333, 0.3427], ["H", 0.5, 0.3333, 0.3427], ["H", 0.6667, 0.6667, 0.3427], ["H", 0.8333, 0.0, 0.3427], ["H", 0.6667, 0.1667, 0.3427], ["H", 0.8333, 0.5, 0.3427], ["H", 0.0, 0.8333, 0.3427], ["H", 0.0, 0.3333, 0.3427], ["Si", 0.9936, 0.5019, 0.9986], ["Si", 0.1633, 0.8369, 0.9975], ["Si", 0.0031, 0.0025, 0.9992], ["Si", 0.1662, 0.3374, 0.9961], ["Si", 0.327, 0.6655, 0.0001], ["Si", 0.3312, 0.171, 0.0008], ["Si", 0.5024, 0.5158, 0.0007], ["Si", 0.6709, 0.8381, 0.0086], ["Si", 0.4987, 0.0036, 0.9955], ["Si", 0.6593, 0.337, 0.9989], ["Si", 0.8328, 0.6679, 0.0012], ["Si", 0.8283, 0.1757, 0.9989], ["C", 0.1628, 0.6698, 0.0126], ["C", 0.3323, 0.0016, 0.0125], ["C", 0.1644, 0.171, 0.0133], ["C", 0.3298, 0.5023, 0.0137], ["C", 0.4993, 0.8348, 0.0126], ["C", 0.497, 0.3418, 0.0135], ["C", 0.6698, 0.6714, 0.0162], ["C", 0.8368, 0.0089, 0.0131], ["C", 0.6608, 0.1689, 0.0129], ["C", 0.8293, 0.4997, 0.014], ["C", 0.9999, 0.8362, 0.0139], ["C", 0.9996, 0.3373, 0.0125], ["Si", 0.1654, 0.667, 0.0545], ["Si", 0.3333, 0.0001, 0.0542], ["Si", 0.1663, 0.1678, 0.0547], ["Si", 0.3316, 0.4992, 0.0549], ["Si", 0.4992, 0.8337, 0.0554], ["Si", 0.4994, 0.3347, 0.0549], ["Si", 0.667, 0.6664, 0.0569], ["Si", 0.835, 0.0026, 0.0556], ["Si", 0.6652, 0.1673, 0.0543], ["Si", 0.8329, 0.4992, 0.055], ["Si", 0.0012, 0.8342, 0.055], ["Si", 0.0003, 0.3345, 0.0542], ["C", 0.1667, 0.5, 0.0689], ["C", 0.3333, 0.8333, 0.0689], ["C", 0.1667, 1.0, 0.0689], ["C", 0.3333, 0.3333, 0.0689], ["C", 0.5, 0.6667, 0.0689], ["C", 0.5, 0.1667, 0.0689], ["C", 0.6667, 0.5, 0.0689], ["C", 0.8333, 0.8333, 0.0689], ["C", 0.6667, 1.0, 0.0689], ["C", 0.8333, 0.3333, 0.0689], ["C", 0.0, 0.6667, 0.0689], ["C", 0.0, 0.1667, 0.0689], ["Si", 0.1667, 0.5, 0.1104], ["Si", 0.3333, 0.8333, 0.1104], ["Si", 0.1667, 1.0, 0.1104], ["Si", 0.3333, 0.3333, 0.1104], ["Si", 0.5, 0.6667, 0.1104], ["Si", 0.5, 0.1667, 0.1104], ["Si", 0.6667, 0.5, 0.1104], ["Si", 0.8333, 0.8333, 0.1104], ["Si", 0.6667, 1.0, 0.1104], ["Si", 0.8333, 0.3333, 0.1104], ["Si", 0.0, 0.6667, 0.1104], ["Si", 0.0, 0.1667, 0.1104], ["C", 0.1667, 0.6667, 0.1242], ["C", 0.3333, 0.0, 0.1242], ["C", 0.1667, 0.1667, 0.1242], ["C", 0.3333, 0.5, 0.1242], ["C", 0.5, 0.8333, 0.1242], ["C", 0.5, 0.3333, 0.1242], ["C", 0.6667, 0.6667, 0.1242], ["C", 0.8333, 0.0, 0.1242], ["C", 0.6667, 0.1667, 0.1242], ["C", 0.8333, 0.5, 0.1242], ["C", 0.0, 0.8333, 0.1242], ["C", 0.0, 0.3333, 0.1242], ["Si", 0.1667, 0.6667, 0.1656], ["Si", 0.3333, 0.0, 0.1656], ["Si", 0.1667, 0.1667, 0.1656], ["Si", 0.3333, 0.5, 0.1656], ["Si", 0.5, 0.8333, 0.1656], ["Si", 0.5, 0.3333, 0.1656], ["Si", 0.6667, 0.6667, 0.1656], ["Si", 0.8333, 0.0, 0.1656], ["Si", 0.6667, 0.1667, 0.1656], ["Si", 0.8333, 0.5, 0.1656], ["Si", 0.0, 0.8333, 0.1656], ["Si", 0.0, 0.3333, 0.1656], ["C", 1.0, 0.5, 0.1793], ["C", 0.1667, 0.8333, 0.1793], ["C", 0.0, 0.0, 0.1793], ["C", 0.1667, 0.3333, 0.1793], ["C", 0.3333, 0.6667, 0.1793], ["C", 0.3333, 0.1667, 0.1793], ["C", 0.5, 0.5, 0.1793], ["C", 0.6667, 0.8333, 0.1793], ["C", 0.5, 1.0, 0.1793], ["C", 0.6667, 0.3333, 0.1793], ["C", 0.8333, 0.6667, 0.1793], ["C", 0.8333, 0.1667, 0.1793], ["Si", 1.0, 0.5, 0.2208], ["Si", 0.1667, 0.8333, 0.2208], ["Si", 0.0, 0.0, 0.2208], ["Si", 0.1667, 0.3333, 0.2208], ["Si", 0.3333, 0.6667, 0.2208], ["Si", 0.3333, 0.1667, 0.2208], ["Si", 0.5, 0.5, 0.2208], ["Si", 0.6667, 0.8333, 0.2208], ["Si", 0.5, 1.0, 0.2208], ["Si", 0.6667, 0.3333, 0.2208], ["Si", 0.8333, 0.6667, 0.2208], ["Si", 0.8333, 0.1667, 0.2208], ["C", 0.1667, 0.6667, 0.2346], ["C", 0.3333, 0.0, 0.2346], ["C", 0.1667, 0.1667, 0.2346], ["C", 0.3333, 0.5, 0.2346], ["C", 0.5, 0.8333, 0.2346], ["C", 0.5, 0.3333, 0.2346], ["C", 0.6667, 0.6667, 0.2346], ["C", 0.8333, 0.0, 0.2346], ["C", 0.6667, 0.1667, 0.2346], ["C", 0.8333, 0.5, 0.2346], ["C", 0.0, 0.8333, 0.2346], ["C", 0.0, 0.3333, 0.2346], ["H", 0.1667, 0.6667, 0.258], ["H", 0.3333, 0.0, 0.258], ["H", 0.1667, 0.1667, 0.258], ["H", 0.3333, 0.5, 0.258], ["H", 0.5, 0.8333, 0.258], ["H", 0.5, 0.3333, 0.258], ["H", 0.6667, 0.6667, 0.258], ["H", 0.8333, 0.0, 0.258], ["H", 0.6667, 0.1667, 0.258], ["H", 0.8333, 0.5, 0.258], ["H", 0.0, 0.8333, 0.258], ["H", 0.0, 0.3333, 0.258], ["O", 0.1648, 0.0266, 0.7925], ["O", 0.8356, 0.5777, 0.9047], ["O", 0.8066, 0.9028, 0.7306], ["Dy", 0.0445, 0.8553, 0.6635], ["O", 0.2273, 0.5947, 0.7511], ["O", 0.6762, 0.8492, 0.6371], ["O", 0.1932, 0.374, 0.698], ["O", 0.1515, 0.841, 0.9613], ["O", 0.6607, 0.3214, 0.638], ["O", 0.2284, 0.7771, 0.8139], ["Dy", 0.7871, 0.6211, 0.8617], ["Dy", 0.4523, 0.8193, 0.7365], ["O", 0.644, 0.538, 0.6864], ["N", 0.3509, 0.6838, 0.639], ["Dy", 0.5987, 0.4418, 0.7968], ["O", 0.5759, 0.2088, 0.7907], ["Dy", 0.0336, 0.3473, 0.733], ["Dy", 0.1651, 0.5188, 0.6679], ["O", 0.3288, 0.1645, 0.6377], ["O", 0.6173, 0.4574, 0.7497], ["O", 0.166, 0.3467, 0.6368], ["O", 0.3876, 0.4429, 0.7886], ["Dy", 0.3129, 0.6211, 0.8], ["O", 0.9804, 0.3545, 0.9113], ["Dy", 0.0475, 0.1691, 0.6687], ["Dy", 0.6616, 0.8103, 0.8218], ["N", 0.6208, 0.9955, 0.8381], ["O", 0.7726, 0.9075, 0.9275], ["O", 0.9471, 0.1176, 0.8861], ["Dy", 0.1581, 0.5329, 0.9331], ["N", 0.1742, 0.3431, 0.958], ["O", 0.4876, 0.7693, 0.8994], ["Dy", 0.1124, 0.7034, 0.7253], ["O", 0.7822, 0.8256, 0.8639], ["O", 0.5187, 0.5591, 0.9658], ["Dy", 0.5483, 0.2024, 0.7383], ["O", 0.9157, 0.302, 0.777], ["O", 0.131, 0.9226, 0.899], ["Dy", 0.9924, 0.7678, 0.7981], ["O", 0.846, 0.3056, 0.8334], ["Dy", 0.9627, 0.1493, 0.9355], ["O", 0.9148, 0.5339, 0.799], ["Dy", 0.5591, 0.6813, 0.6686], ["O", 0.33, 0.1745, 0.965], ["Dy", 0.5527, 0.8133, 0.9471], ["Si", 0.378, 0.6268, 0.8786], ["Dy", 0.6083, 0.1868, 0.8531], ["O", 0.1648, 0.2297, 0.8472], ["O", 0.095, 0.0262, 0.6936], ["Dy", 0.8243, 0.4937, 0.6716], ["O", 0.008, 0.7825, 0.8469], ["O", 0.444, 0.6419, 0.8448], ["Dy", 0.9361, 0.7989, 0.933], ["O", 0.8197, 0.6639, 0.9665], ["O", 0.9319, 0.6961, 0.6969], ["Dy", 0.0403, 0.345, 0.8662], ["O", 0.6766, 0.0599, 0.7438], ["O", 0.1975, 0.834, 0.6339], ["O", 0.9949, 0.4835, 0.7023], ["O", 0.6177, 0.9254, 0.6951], ["Dy", 0.379, 0.2991, 0.8658], ["Dy", 0.3796, 0.4301, 0.7381], ["Dy", 0.0257, 0.9938, 0.863], ["O", 0.6409, 0.2581, 0.6929], ["Si", 0.946, 0.4058, 0.806], ["O", 0.1059, 0.4346, 0.8166], ["O", 0.1446, 0.2356, 0.7519], ["O", 0.3704, 0.4793, 0.8946], ["O", 0.8547, 0.6717, 0.6376], ["O", 0.003, 0.9997, 0.6357], ["Dy", 0.388, 0.3729, 0.9391], ["O", 0.3597, 0.0726, 0.8484], ["Dy", 0.3571, 0.0011, 0.7983], ["O", 0.519, 0.8121, 0.7834], ["Dy", 0.2134, 0.8141, 0.8622], ["N", 0.2668, 0.7775, 0.6867], ["O", 0.474, 0.9771, 0.6381], ["Dy", 0.724, 0.0932, 0.794], ["N", 0.2084, 0.6051, 0.8799], ["Si", 0.7534, 0.008, 0.7189], ["O", 0.3291, 0.6672, 0.9643], ["O", 0.9942, 0.5008, 0.6377], ["Dy", 0.1095, 0.2015, 0.799], ["Dy", 0.1703, 0.0417, 0.7385], ["O", 0.4913, 0.4936, 0.6379], ["O", 0.8227, 0.1829, 0.9633], ["Dy", 0.7564, 0.6749, 0.7277], ["Dy", 0.334, 0.0242, 0.9345], ["O", 0.0034, 1.0, 0.9636], ["O", 0.382, 0.2419, 0.7175], ["N", 0.3474, 0.9691, 0.7473], ["O", 0.9844, 0.5031, 0.9626], ["Si", 0.3296, 0.8218, 0.6525], ["O", 0.7513, 0.6682, 0.8087], ["N", 0.4933, 0.9815, 0.9587], ["O", 0.993, 0.7867, 0.751], ["O", 0.4017, 0.2274, 0.9072], ["Dy", 0.6742, 0.1134, 0.6648], ["Dy", 0.7032, 0.9733, 0.8847], ["O", 0.6807, 0.1718, 0.8956], ["O", 0.8742, 0.1535, 0.7012], ["O", 0.8576, 0.1728, 0.6374], ["O", 0.6446, 0.338, 0.9636], ["Dy", 0.7867, 0.3624, 0.9286], ["Dy", 0.4752, 0.3129, 0.6707], ["O", 0.8842, 0.0251, 0.8076], ["O", 0.5981, 0.4044, 0.8468], ["O", 0.5099, 0.6502, 0.7187]]}, "structure_after_r2scan": {"lattice_angstrom": [[9.228, 5.328, 0.0], [-9.228, 5.328, 0.0], [0.0, 0.0, 45.62]], "sites_fractional": [["Si", 0.9991, 0.4985, 0.6014], ["Si", 0.1726, 0.831, 0.5979], ["Si", 0.0016, 0.9997, 0.6], ["Si", 0.1686, 0.3354, 0.601], ["Si", 0.3391, 0.6653, 0.6009], ["Si", 0.3316, 0.1654, 0.6021], ["Si", 0.4997, 0.4969, 0.6018], ["Si", 0.6712, 0.8358, 0.6015], ["Si", 0.4967, 0.9943, 0.5999], ["Si", 0.6652, 0.3303, 0.6017], ["Si", 0.8356, 0.6649, 0.602], ["Si", 0.8421, 0.1671, 0.6013], ["C", 0.1685, 0.6626, 0.5867], ["C", 0.3355, 0.0012, 0.5865], ["C", 0.1677, 0.1675, 0.5873], ["C", 0.3359, 0.4991, 0.5871], ["C", 0.5028, 0.833, 0.5867], ["C", 0.5, 0.331, 0.5877], ["C", 0.6684, 0.666, 0.5883], ["C", 0.8361, 0.9999, 0.5867], ["C", 0.6681, 0.1631, 0.5891], ["C", 0.8323, 0.4973, 0.5877], ["C", 0.0033, 0.8319, 0.5874], ["C", 0.002, 0.3346, 0.587], ["Si", 0.1667, 0.665, 0.5454], ["Si", 0.334, 0.0008, 0.5452], ["Si", 0.167, 0.1672, 0.5458], ["Si", 0.3338, 0.4999, 0.5458], ["Si", 0.5005, 0.8331, 0.5455], ["Si", 0.4999, 0.3331, 0.5461], ["Si", 0.6668, 0.6662, 0.5463], ["Si", 0.8337, 0.0001, 0.5456], ["Si", 0.6668, 0.1657, 0.5461], ["Si", 0.8327, 0.4994, 0.546], ["Si", 0.0002, 0.8328, 0.5456], ["Si", 0.0003, 0.3336, 0.5457], ["C", 0.1667, 0.5, 0.5318], ["C", 0.3333, 0.8333, 0.5318], ["C", 0.1667, 1.0, 0.5318], ["C", 0.3333, 0.3333, 0.5318], ["C", 0.5, 0.6667, 0.5318], ["C", 0.5, 0.1667, 0.5318], ["C", 0.6667, 0.5, 0.5318], ["C", 0.8333, 0.8333, 0.5318], ["C", 0.6667, 1.0, 0.5318], ["C", 0.8333, 0.3333, 0.5318], ["C", 0.0, 0.6667, 0.5318], ["C", 0.0, 0.1667, 0.5318], ["Si", 0.1667, 0.5, 0.4903], ["Si", 0.3333, 0.8333, 0.4903], ["Si", 0.1667, 1.0, 0.4903], ["Si", 0.3333, 0.3333, 0.4903], ["Si", 0.5, 0.6667, 0.4903], ["Si", 0.5, 0.1667, 0.4903], ["Si", 0.6667, 0.5, 0.4903], ["Si", 0.8333, 0.8333, 0.4903], ["Si", 0.6667, 1.0, 0.4903], ["Si", 0.8333, 0.3333, 0.4903], ["Si", 0.0, 0.6667, 0.4903], ["Si", 0.0, 0.1667, 0.4903], ["C", 0.1667, 0.6667, 0.4765], ["C", 0.3333, 0.0, 0.4765], ["C", 0.1667, 0.1667, 0.4765], ["C", 0.3333, 0.5, 0.4765], ["C", 0.5, 0.8333, 0.4765], ["C", 0.5, 0.3333, 0.4765], ["C", 0.6667, 0.6667, 0.4765], ["C", 0.8333, 0.0, 0.4765], ["C", 0.6667, 0.1667, 0.4765], ["C", 0.8333, 0.5, 0.4765], ["C", 0.0, 0.8333, 0.4765], ["C", 0.0, 0.3333, 0.4765], ["Si", 0.1667, 0.6667, 0.4351], ["Si", 0.3333, 0.0, 0.4351], ["Si", 0.1667, 0.1667, 0.4351], ["Si", 0.3333, 0.5, 0.4351], ["Si", 0.5, 0.8333, 0.4351], ["Si", 0.5, 0.3333, 0.4351], ["Si", 0.6667, 0.6667, 0.4351], ["Si", 0.8333, 0.0, 0.4351], ["Si", 0.6667, 0.1667, 0.4351], ["Si", 0.8333, 0.5, 0.4351], ["Si", 0.0, 0.8333, 0.4351], ["Si", 0.0, 0.3333, 0.4351], ["C", 1.0, 0.5, 0.4215], ["C", 0.1667, 0.8333, 0.4215], ["C", 0.0, 0.0, 0.4215], ["C", 0.1667, 0.3333, 0.4215], ["C", 0.3333, 0.6667, 0.4215], ["C", 0.3333, 0.1667, 0.4215], ["C", 0.5, 0.5, 0.4215], ["C", 0.6667, 0.8333, 0.4215], ["C", 0.5, 1.0, 0.4215], ["C", 0.6667, 0.3333, 0.4215], ["C", 0.8333, 0.6667, 0.4215], ["C", 0.8333, 0.1667, 0.4215], ["Si", 1.0, 0.5, 0.3799], ["Si", 0.1667, 0.8333, 0.3799], ["Si", 0.0, 0.0, 0.3799], ["Si", 0.1667, 0.3333, 0.3799], ["Si", 0.3333, 0.6667, 0.3799], ["Si", 0.3333, 0.1667, 0.3799], ["Si", 0.5, 0.5, 0.3799], ["Si", 0.6667, 0.8333, 0.3799], ["Si", 0.5, 1.0, 0.3799], ["Si", 0.6667, 0.3333, 0.3799], ["Si", 0.8333, 0.6667, 0.3799], ["Si", 0.8333, 0.1667, 0.3799], ["C", 0.1667, 0.6667, 0.3661], ["C", 0.3333, 0.0, 0.3661], ["C", 0.1667, 0.1667, 0.3661], ["C", 0.3333, 0.5, 0.3661], ["C", 0.5, 0.8333, 0.3661], ["C", 0.5, 0.3333, 0.3661], ["C", 0.6667, 0.6667, 0.3661], ["C", 0.8333, 0.0, 0.3661], ["C", 0.6667, 0.1667, 0.3661], ["C", 0.8333, 0.5, 0.3661], ["C", 0.0, 0.8333, 0.3661], ["C", 0.0, 0.3333, 0.3661], ["H", 0.1667, 0.6667, 0.3427], ["H", 0.3333, 0.0, 0.3427], ["H", 0.1667, 0.1667, 0.3427], ["H", 0.3333, 0.5, 0.3427], ["H", 0.5, 0.8333, 0.3427], ["H", 0.5, 0.3333, 0.3427], ["H", 0.6667, 0.6667, 0.3427], ["H", 0.8333, 0.0, 0.3427], ["H", 0.6667, 0.1667, 0.3427], ["H", 0.8333, 0.5, 0.3427], ["H", 0.0, 0.8333, 0.3427], ["H", 0.0, 0.3333, 0.3427], ["Si", 0.9929, 0.4993, 0.9985], ["Si", 0.1619, 0.8341, 0.9976], ["Si", 0.0025, 0.9993, 0.9994], ["Si", 0.1658, 0.3338, 0.9961], ["Si", 0.3248, 0.6618, 0.0001], ["Si", 0.3308, 0.1678, 0.0005], ["Si", 0.5003, 0.512, 0.0003], ["Si", 0.6696, 0.836, 0.01], ["Si", 0.4986, 0.9997, 0.9955], ["Si", 0.6592, 0.3346, 0.9987], ["Si", 0.8316, 0.6653, 0.0013], ["Si", 0.828, 0.1737, 0.9988], ["C", 0.1618, 0.6676, 0.0125], ["C", 0.3321, 0.9993, 0.0122], ["C", 0.1643, 0.1679, 0.0132], ["C", 0.3289, 0.4996, 0.0137], ["C", 0.4981, 0.832, 0.0125], ["C", 0.4965, 0.3392, 0.0132], ["C", 0.6678, 0.6687, 0.0159], ["C", 0.8355, 0.0063, 0.0128], ["C", 0.6607, 0.1668, 0.0127], ["C", 0.8288, 0.4977, 0.0139], ["C", 0.9986, 0.8334, 0.014], ["C", 0.9993, 0.3351, 0.0123], ["Si", 0.1649, 0.6663, 0.0544], ["Si", 0.3333, 0.9999, 0.0541], ["Si", 0.1664, 0.1673, 0.0545], ["Si", 0.3311, 0.4983, 0.0548], ["Si", 0.499, 0.8331, 0.0557], ["Si", 0.4991, 0.3343, 0.0547], ["Si", 0.6667, 0.6658, 0.0569], ["Si", 0.835, 0.0023, 0.0558], ["Si", 0.6652, 0.1672, 0.0542], ["Si", 0.833, 0.4989, 0.0549], ["Si", 0.0011, 0.8336, 0.055], ["Si", 0.0002, 0.3342, 0.0541], ["C", 0.1667, 0.5, 0.0689], ["C", 0.3333, 0.8333, 0.0689], ["C", 0.1667, 1.0, 0.0689], ["C", 0.3333, 0.3333, 0.0689], ["C", 0.5, 0.6667, 0.0689], ["C", 0.5, 0.1667, 0.0689], ["C", 0.6667, 0.5, 0.0689], ["C", 0.8333, 0.8333, 0.0689], ["C", 0.6667, 1.0, 0.0689], ["C", 0.8333, 0.3333, 0.0689], ["C", 0.0, 0.6667, 0.0689], ["C", 0.0, 0.1667, 0.0689], ["Si", 0.1667, 0.5, 0.1104], ["Si", 0.3333, 0.8333, 0.1104], ["Si", 0.1667, 1.0, 0.1104], ["Si", 0.3333, 0.3333, 0.1104], ["Si", 0.5, 0.6667, 0.1104], ["Si", 0.5, 0.1667, 0.1104], ["Si", 0.6667, 0.5, 0.1104], ["Si", 0.8333, 0.8333, 0.1104], ["Si", 0.6667, 1.0, 0.1104], ["Si", 0.8333, 0.3333, 0.1104], ["Si", 0.0, 0.6667, 0.1104], ["Si", 0.0, 0.1667, 0.1104], ["C", 0.1667, 0.6667, 0.1242], ["C", 0.3333, 0.0, 0.1242], ["C", 0.1667, 0.1667, 0.1242], ["C", 0.3333, 0.5, 0.1242], ["C", 0.5, 0.8333, 0.1242], ["C", 0.5, 0.3333, 0.1242], ["C", 0.6667, 0.6667, 0.1242], ["C", 0.8333, 0.0, 0.1242], ["C", 0.6667, 0.1667, 0.1242], ["C", 0.8333, 0.5, 0.1242], ["C", 0.0, 0.8333, 0.1242], ["C", 0.0, 0.3333, 0.1242], ["Si", 0.1667, 0.6667, 0.1656], ["Si", 0.3333, 0.0, 0.1656], ["Si", 0.1667, 0.1667, 0.1656], ["Si", 0.3333, 0.5, 0.1656], ["Si", 0.5, 0.8333, 0.1656], ["Si", 0.5, 0.3333, 0.1656], ["Si", 0.6667, 0.6667, 0.1656], ["Si", 0.8333, 0.0, 0.1656], ["Si", 0.6667, 0.1667, 0.1656], ["Si", 0.8333, 0.5, 0.1656], ["Si", 0.0, 0.8333, 0.1656], ["Si", 0.0, 0.3333, 0.1656], ["C", 1.0, 0.5, 0.1793], ["C", 0.1667, 0.8333, 0.1793], ["C", 0.0, 0.0, 0.1793], ["C", 0.1667, 0.3333, 0.1793], ["C", 0.3333, 0.6667, 0.1793], ["C", 0.3333, 0.1667, 0.1793], ["C", 0.5, 0.5, 0.1793], ["C", 0.6667, 0.8333, 0.1793], ["C", 0.5, 1.0, 0.1793], ["C", 0.6667, 0.3333, 0.1793], ["C", 0.8333, 0.6667, 0.1793], ["C", 0.8333, 0.1667, 0.1793], ["Si", 1.0, 0.5, 0.2208], ["Si", 0.1667, 0.8333, 0.2208], ["Si", 0.0, 0.0, 0.2208], ["Si", 0.1667, 0.3333, 0.2208], ["Si", 0.3333, 0.6667, 0.2208], ["Si", 0.3333, 0.1667, 0.2208], ["Si", 0.5, 0.5, 0.2208], ["Si", 0.6667, 0.8333, 0.2208], ["Si", 0.5, 1.0, 0.2208], ["Si", 0.6667, 0.3333, 0.2208], ["Si", 0.8333, 0.6667, 0.2208], ["Si", 0.8333, 0.1667, 0.2208], ["C", 0.1667, 0.6667, 0.2346], ["C", 0.3333, 0.0, 0.2346], ["C", 0.1667, 0.1667, 0.2346], ["C", 0.3333, 0.5, 0.2346], ["C", 0.5, 0.8333, 0.2346], ["C", 0.5, 0.3333, 0.2346], ["C", 0.6667, 0.6667, 0.2346], ["C", 0.8333, 0.0, 0.2346], ["C", 0.6667, 0.1667, 0.2346], ["C", 0.8333, 0.5, 0.2346], ["C", 0.0, 0.8333, 0.2346], ["C", 0.0, 0.3333, 0.2346], ["H", 0.1667, 0.6667, 0.258], ["H", 0.3333, 0.0, 0.258], ["H", 0.1667, 0.1667, 0.258], ["H", 0.3333, 0.5, 0.258], ["H", 0.5, 0.8333, 0.258], ["H", 0.5, 0.3333, 0.258], ["H", 0.6667, 0.6667, 0.258], ["H", 0.8333, 0.0, 0.258], ["H", 0.6667, 0.1667, 0.258], ["H", 0.8333, 0.5, 0.258], ["H", 0.0, 0.8333, 0.258], ["H", 0.0, 0.3333, 0.258], ["O", 0.1552, 0.01, 0.7924], ["O", 0.8319, 0.5655, 0.9055], ["O", 0.8057, 0.8977, 0.7301], ["Dy", 0.0419, 0.8511, 0.6628], ["O", 0.2274, 0.5836, 0.7507], ["O", 0.6748, 0.8466, 0.637], ["O", 0.1946, 0.3685, 0.6982], ["O", 0.1493, 0.8379, 0.9613], ["O", 0.6595, 0.3194, 0.638], ["O", 0.2241, 0.766, 0.8134], ["Dy", 0.7815, 0.6044, 0.8624], ["Dy", 0.4506, 0.8144, 0.7349], ["O", 0.6455, 0.534, 0.6864], ["N", 0.35, 0.6797, 0.6389], ["Dy", 0.5994, 0.4324, 0.7964], ["O", 0.5733, 0.1943, 0.7903], ["Dy", 0.0416, 0.3459, 0.7336], ["Dy", 0.165, 0.5137, 0.6677], ["O", 0.3263, 0.1608, 0.6377], ["O", 0.618, 0.4478, 0.7489], ["O", 0.166, 0.3441, 0.6368], ["O", 0.4129, 0.4643, 0.7875], ["Dy", 0.3131, 0.6125, 0.7991], ["O", 0.9787, 0.3417, 0.9112], ["Dy", 0.048, 0.166, 0.6687], ["Dy", 0.6575, 0.7915, 0.8216], ["N", 0.6222, 0.9816, 0.8387], ["O", 0.7713, 0.8949, 0.9283], ["O", 0.9449, 0.103, 0.8861], ["Dy", 0.1555, 0.522, 0.9333], ["N", 0.1735, 0.3365, 0.9579], ["O", 0.4853, 0.7479, 0.9001], ["Dy", 0.1113, 0.6975, 0.7252], ["O", 0.7778, 0.8097, 0.864], ["O", 0.5148, 0.5538, 0.9652], ["Dy", 0.5464, 0.1958, 0.7375], ["O", 0.9159, 0.2681, 0.7787], ["O", 0.1299, 0.9132, 0.8983], ["Dy", 0.9924, 0.7469, 0.7978], ["O", 0.8535, 0.3069, 0.8349], ["Dy", 0.9607, 0.1407, 0.9354], ["O", 0.9283, 0.5162, 0.7936], ["Dy", 0.5578, 0.6772, 0.668], ["O", 0.3305, 0.1693, 0.9646], ["Dy", 0.5486, 0.7991, 0.9469], ["Si", 0.3713, 0.6112, 0.8783], ["Dy", 0.6111, 0.1735, 0.8526], ["O", 0.1552, 0.2054, 0.8458], ["O", 0.0924, 0.0199, 0.6935], ["Dy", 0.8251, 0.4889, 0.6713], ["O", 0.0025, 0.7606, 0.8473], ["O", 0.4392, 0.6318, 0.8448], ["Dy", 0.9344, 0.7935, 0.9334], ["O", 0.8158, 0.6598, 0.9667], ["O", 0.934, 0.6916, 0.6966], ["Dy", 0.0443, 0.334, 0.8663], ["O", 0.6684, 0.0496, 0.7421], ["O", 0.1977, 0.83, 0.6344], ["O", 0.9966, 0.4784, 0.7026], ["O", 0.6198, 0.92, 0.6937], ["Dy", 0.3726, 0.275, 0.8646], ["Dy", 0.3856, 0.4272, 0.7381], ["Dy", 0.0203, 0.9747, 0.863], ["O", 0.6417, 0.2544, 0.6926], ["Si", 0.9491, 0.387, 0.8054], ["O", 0.1104, 0.418, 0.8159], ["O", 0.155, 0.2346, 0.7532], ["O", 0.3541, 0.4563, 0.8928], ["O", 0.8516, 0.6681, 0.6378], ["O", 0.0013, 0.997, 0.6358], ["Dy", 0.3868, 0.3648, 0.9384], ["O", 0.3593, 0.0598, 0.8479], ["Dy", 0.3497, 0.9901, 0.7975], ["O", 0.5198, 0.8135, 0.7829], ["Dy", 0.2122, 0.8033, 0.8619], ["N", 0.2726, 0.7744, 0.6873], ["O", 0.473, 0.9738, 0.6381], ["Dy", 0.7049, 0.0645, 0.7921], ["N", 0.2046, 0.5956, 0.88], ["Si", 0.7529, 0.0027, 0.7178], ["O", 0.3249, 0.6603, 0.9643], ["O", 0.9951, 0.4996, 0.6377], ["Dy", 0.0823, 0.1734, 0.7987], ["Dy", 0.1692, 0.0364, 0.7382], ["O", 0.4918, 0.4903, 0.6378], ["O", 0.8236, 0.1789, 0.9631], ["Dy", 0.7582, 0.6694, 0.7273], ["Dy", 0.3335, 0.0163, 0.9347], ["O", 0.0028, 0.9949, 0.9637], ["O", 0.3814, 0.2348, 0.7173], ["N", 0.342, 0.9609, 0.7468], ["O", 0.9838, 0.4974, 0.9624], ["Si", 0.3302, 0.8176, 0.6526], ["O", 0.7559, 0.6512, 0.8097], ["N", 0.4931, 0.9721, 0.9588], ["O", 0.988, 0.7762, 0.7508], ["O", 0.4026, 0.2171, 0.9068], ["Dy", 0.6738, 0.1093, 0.6641], ["Dy", 0.7007, 0.9582, 0.8849], ["O", 0.6781, 0.1564, 0.8956], ["O", 0.8769, 0.1506, 0.7016], ["O", 0.859, 0.1715, 0.6374], ["O", 0.6441, 0.3335, 0.9634], ["Dy", 0.7848, 0.3502, 0.9286], ["Dy", 0.4766, 0.3093, 0.6703], ["O", 0.8653, 0.9947, 0.8061], ["O", 0.5936, 0.3893, 0.8465], ["O", 0.5092, 0.6458, 0.7181]]}, "definitions": "The barrier for holes is the channel's valence edge less the insulator's, and that for electrons is the insulator's conduction edge less the channel's. By our own rule, the glass's valence edge passes over one filled level for every 20 anions, which in oxides usually puts it 0.2 to 0.7 eV under the highest, and with nitrogen can put it further. Its conduction edge passes over up to as many empty levels that are spread over fewer than ten atoms.", "run_times": ["r²SCAN and HSE06 on the channel's crystal in our DFT code (8 atoms): 8 s on 16 vCPUs (Intel Xeon).", "melt, quench and vibrations of the glass with PET-MAD, 6 runs (99 atoms): 1,351 to 1,722 s each on 4 vCPUs (AMD EPYC).", "r²SCAN relaxation of the glass in our DFT code, 6 runs (99 atoms): 320 to 994 s each on 16 vCPUs (Intel Xeon).", "levels of the glass in our DFT code, once with HSE06 and twice with dielectric-dependent PBE0, 6 runs (99 atoms): 494 to 2,097 s each on 16 vCPUs (Intel Xeon).", "melt and quench of the insulator on the channel with PET-MAD, 10 runs (276 atoms): 872 to 1,793 s each on 16 vCPUs (AMD EPYC, Intel Xeon).", "r²SCAN relaxation of the stack in our DFT code, 10 runs (372 atoms): 273 to 887 s each on 16 vCPUs (AMD EPYC, Intel Xeon)."]}